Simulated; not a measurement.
{"film": "amorphous In–Ga–Zn oxide (In:Ga:Zn = 10:1:1)", "defect": "an oxygen vacancy", "method": "Plane-wave PAW DFT in VASP 6.6.1, with the potentials In_d, Ga_d_GW, Zn, O and H, at 450 eV, in a periodic amorphous cell of about 72 metal atoms, made self-consistent at the one k-point (¼, ¼, ¼). Each run begins with a rough one in PBEsol, which in a charged cell gives a BRMIX warning, as it starts from neutral atoms. Every run is a single point at a structure that r²SCAN relaxed in our DFT code, in a cell that a learned potential had quenched. A defect's structure is a minimum from a search about one site. It needn't be the lowest there, nor its charge the stable one. The cell has one defect for about 100 O, and a uniform background cancels any charge. Its O are matched to the perfect film's by the least movement, which also names any vacant site, and a distance from the defect is from the nearest of that site and its H. r²SCAN and LAK are meta-GGAs, and HSE06 is a screened hybrid. A quadrupole coupling, as NMR sees it, is C_Q = eQV_zz/h, where V_zz is the largest principal value in size of the electric field gradient at the nucleus, with the atoms at rest and no spin. η is that tensor's asymmetry, from 0 to 1, and near 1 the sign of C_Q means little. Q is 2.85783 for ²H, −25.58 for ¹⁷O, 772 for ¹¹⁵In, 107 for ⁷¹Ga and 122 for ⁶⁷Zn, in mb (Pyykkö, Mol. Phys. 116, 1328, 2018), the last good to 8%. The cores are frozen, so their polarisation is left out. The atoms described are any H, any hydroxyl's O, the nearest metal to any H on metal and, where electrons are trapped, the nearby metal or pair of metals whose spheres gain most s electrons in r²SCAN. Beside an H, those must also match the metals that hold the electrons in our DFT code. If that leaves no O or no metal, the most changed one is added, which is that within 4 Å whose 1s level the defect moves most, up or down. In, Ga and Zn count as bonded to O within 2.65, 2.35 and 2.5 Å, and to H within 2.45, 2.2 and 2.25, and H to O within 1.3.", "film's_making": "The film is modelled by 7 cubic, periodic and stoichiometric cells of 177 atoms, with no surface and no hydrogen of their own. A learned potential cooled each from a melt, at 30 K/ps from 1,900 to 700 K, at no pressure. Most compositions were cooled more slowly, but those like this one then tend to crystallise. 1 more of this film's cells was dropped for beginning to crystallise. r²SCAN relaxed the cells to zero pressure, though a cube keeps a shear stress of about 1 GPa, and aged them: it put a vacancy (neutral, and +2) or a proton at each O, or a hydride beside each metal atom, relaxed, undid that and relaxed again, and kept any form that was over 0.04 eV lower with no O–O or metal–metal bond. A wider search can still find lower ones. A sputtered or ALD film isn't made so, and its structure may differ.", "known_errors": "Against PySCF's r²SCAN with all electrons in 11 small molecules, the gradients at In, Ga and Zn were on average 10 to 12% too small with the usual potentials, and 2 to 4% with semicore ones, which free the next s and p shells. With either they were about 4% too small at O, and 3% too large at H. In four cells of amorphous InGaZnO₄, semicore potentials raised In's by 10%, Ga's by 9% and Zn's by 4%. No value here is corrected for that. In five defects' cells with the usual potentials, a cutoff of 600 eV or four k-points moved an element's in r²SCAN by under 1% on average. No larger cell was tried, and no second code has repeated a film.", "lab_check": "Against seven measured couplings of Zn, Ga and O in crystalline oxides and hydroxides, r²SCAN's median miss was 20%, which misses our bar of 15%, LAK's 20% and HSE06's 18%. r²SCAN's were 20 to 26% too small at three Ga, 43% at the one Zn, and up to 17% too large at three O. With semicore potentials, which we tried afterwards, its median miss was 18%. We found none at In or H, or in a film.", "series": "Quadrupole couplings: oxygen vacancies in amorphous In–Ga–Zn oxide (In:Ga:Zn = 10:1:1)", "cell": {"name": "cell 4, site 117", "atoms_with_no_defect": "In60 Ga6 Zn6 O105", "side_Å": 13.36, "film's_density_g/cm³": 6.57}, "charge": "0", "metals_about_the_vacant_site_in_the_perfect_film": "In3", "atoms_within_4_Å_of_the_defect_or_described_below,_by_their_numbers_in_this_cell,_xyz_in_Å": "the vacant site: 0.00 0.00 0.00; In 59: -0.83 0.91 0.74; In 51: 1.07 -1.39 1.13; In 33: 1.38 0.82 -1.57; O 89: 2.08 -1.05 -0.80; O 173: -2.09 1.47 -0.84; O 103: 2.14 2.01 -0.05; O 79: -0.10 0.44 -2.91; O 93: 0.17 -2.95 -0.51; O 112: -2.39 0.44 2.06; In 44: -2.10 0.10 -2.39; O 98: -0.61 -2.01 2.40; O 156: -0.21 2.83 1.52; O 150: -2.50 -1.71 -1.58; In 10: 1.19 -2.53 -2.27; O 154: 2.71 -0.58 2.45; Ga 61: -1.99 -1.06 3.06; Ga 65: 1.52 3.36 1.07", "about_this_form": ["In r²SCAN this form's highest filled level lies 0.3 to 0.7 eV under the conduction edge. "], "nuclei": [{"nucleus": "¹⁷O of atom 156", "is": "the most changed O within 4 Å", "neighbours_(and_how_many_O_each_metal_has)": "Ga at 1.86 Å (4 O), In at 2.06 Å (5 O), In at 2.17 Å (3 O)", "from_the_defect_Å": 3.22, "in_the_perfect_film": "Ga at 1.88 Å (4 O), In at 2.06 Å (4 O), In at 2.07 Å (5 O)", "moved_from_there_Å": 0.16, "in_the_perfect_film_in_r²SCAN": {"C_Q_MHz": 6.28, "η": 0.33}, "C_Q_MHz": {"r²SCAN": 6.02, "LAK": 5.63, "HSE06": 6.25}, "η": {"r²SCAN": 0.35, "LAK": 0.38, "HSE06": 0.36}}, {"nucleus": "¹¹⁵In of atom 59", "is": "a metal with a share of the trapped electrons", "neighbours": "O at 2.09, 2.10 and 2.17 Å; nearest metal In at 3.01 Å", "from_the_defect_Å": 1.44, "in_the_perfect_film": "O at 2.01, 2.03, 2.04 and 2.06 Å; nearest metal In at 3.39 Å", "moved_from_there_Å": 0.64, "s_electrons_gained_in_r²SCAN": 0.14, "in_the_perfect_film_in_r²SCAN": {"C_Q_MHz": 88, "η": 0.91}, "C_Q_MHz": {"r²SCAN": -212, "LAK": -230, "HSE06": -232}, "η": {"r²SCAN": 0.2, "LAK": 0.17, "HSE06": 0.18}}, {"nucleus": "¹¹⁵In of atom 51", "is": "a metal with a share of the trapped electrons", "neighbours": "O at 2.16, 2.19, 2.22, 2.25 and 2.43 Å; nearest metal In at 3.01 Å", "from_the_defect_Å": 2.09, "in_the_perfect_film": "O at 2.12, 2.16, 2.16, 2.21, 2.25 and 2.40 Å; nearest metal In at 3.33 Å", "moved_from_there_Å": 0.11, "s_electrons_gained_in_r²SCAN": 0.05, "in_the_perfect_film_in_r²SCAN": {"C_Q_MHz": -189, "η": 0.88}, "C_Q_MHz": {"r²SCAN": 145, "LAK": 149, "HSE06": 153}, "η": {"r²SCAN": 0.84, "LAK": 0.83, "HSE06": 0.85}}], "other_atoms_within_4_Å": {"columns": "the atom (and its neighbours), its distance from the defect in Å, C_Q in MHz in the perfect film in r²SCAN, the same here in r²SCAN, LAK and HSE06, and η here in r²SCAN", "rows": ["In 33 (4 O, was 5 O) 2.25 197 -280 -276 -297 0.29", "O 89 (In3Zn) 2.46 -0.56 1.70 1.55 1.73 0.40", "O 173 (In3) 2.69 3.97 4.62 4.21 4.87 0.42", "O 103 (In2Ga) 2.94 5.30 5.55 5.18 5.79 0.44", "O 79 (In3) 2.95 5.01 5.65 5.18 5.96 0.34", "O 93 (In4) 3.00 1.44 -1.32 -1.27 -1.37 0.80", "O 112 (In2Ga) 3.18 4.61 4.30 3.87 4.61 0.52", "In 44 (5 O, was 4 O) 3.19 333 284 281 297 0.52", "O 98 (In2Ga) 3.19 4.75 4.62 4.15 4.88 0.50", "O 150 (In2Zn) 3.42 4.77 4.34 3.84 4.65 0.70", "In 10 (5 O) 3.60 -224 -256 -254 -270 0.81", "O 154 (In3) 3.69 4.57 4.27 3.91 4.56 0.24", "Ga 61 (4 O) 3.80 -13.9 13.4 13.5 14.0 0.74", "Ga 65 (4 O) 3.84 -9.6 -10.7 -10.6 -11.2 0.08"]}, "run_times": ["r²SCAN ground state, with core levels and field gradients, in VASP, 2 runs (176 to 177 atoms): 661 to 740 s each on 16 vCPUs (Intel Xeon).", "LAK ground state, with core levels and field gradients, in VASP (176 atoms): 672 s on 16 vCPUs (Intel Xeon).", "HSE06 ground state, with core levels and field gradients, in VASP (176 atoms): 3,134 s on 16 vCPUs (AMD EPYC)."]}